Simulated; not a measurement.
{"formula": "LaIn(PO4)2", "space_group": "P-3", "property": "Bader charges", "method": {"name": "r²SCAN, with Bader's analysis of the density", "program": "our DFT code", "known_error": "In our tests on over 100 crystals, our DFT code's and VASP's mean charges of an element differed by 0.01 e in the median, and by about 0.3 e at most, in perchlorates, where our DFT code's match a calculation with all the electrons."}, "notes": ["A Bader charge is not an oxidation state: in a salt it's usually smaller, and in an alloy it also counts how the atoms share the space.", "Our own script averages the atoms' charges, and gives any maximum of the density on a bond between two like atoms of a non-metal or metalloid to those atoms.", "The remaining notes are on the crystal's structure and ground state.", "The gap in r²SCAN is typically 20 to 30% too narrow, by our tests."], "structure": {"cell": {"a": 5.008, "c": 7.201}, "sites": [["La", "1a", 0, 0, 0], ["In", "1b", 0, 0, 0.5], ["P", "2d", "1/3", "2/3", 0.2328], ["O", "2d", "1/3", "2/3", 0.0204], ["O", "6g", 0.0872, 0.3438, 0.2981]], "relaxed_in": "r²SCAN", "starting_structure": "a calculated one from the Alexandria database"}, "values": {"mean_charges_e": {"La": 2.31, "In": 2.14, "P": 3.89, "O": -1.53}, "mean_basin_volumes_Å3": {"La": 18.4, "In": 11.6, "P": 2.7, "O": 15.1}}, "ground_state": {"method": "r²SCAN", "program": "our DFT code", "energy_above_hull_meV_per_atom": 57, "magnetic_order": "none"}, "run_times": {"this_property": ["Our DFT code, r²SCAN single point with Bader charges (12 atoms, 288 k-points): 18 s on 4 vCPUs (AMD EPYC)."]}}